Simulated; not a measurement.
{"formula": "RbAg2SbCl6", "space_group": "R3", "property": "spin–orbit splittings at the band edges", "method": {"name": "r²SCAN with spin–orbit coupling", "program": "dft", "known_error": "In our tests on 11 semiconductors with no atom heavier than tellurium, r²SCAN's split-off energies were typically 5% under the measured ones (in Carrier and Wei, arXiv:cond-mat/0403409), while its gaps are usually too narrow, and its spin splittings have had only one test against measurement (Sakano et al., arXiv:1205.3005)."}, "notes": ["The bands, and so the gap, were made self-consistent with spin–orbit coupling, with no atom moved.", "Coordinates of k are in the reciprocal axes of the conventional cell.", "The remaining notes are on the crystal's structure and ground state.", "r²SCAN+rVV10 puts Cu's and Ag's filled d levels too high, so such a compound's gap is typically 1 to 2 eV too narrow, and can close.", "With spin–orbit coupling a gap in r²SCAN+rVV10 is usually too narrow, so it needn't be nearer the real one than the gap without."], "structure": {"cell": {"a": 7.141, "c": 18.728}, "sites": [["Rb", "3a", 0, 0, 0], ["Ag", "3a", 0, 0, 0.2027], ["Ag", "3a", 0, 0, 0.7357], ["Sb", "3a", 0, 0, 0.5347], ["Cl", "9b", 0.0106, 0.3343, 0.7965], ["Cl", "9b", 0.1077, 0.7529, 0.2886]], "relaxed_in": "r²SCAN+rVV10", "starting_structure": "a calculated one from the Alexandria database"}, "values": {"r²SCAN_gap_without_the_coupling_eV": 3.02, "r²SCAN_gap_with_the_coupling_eV": 2.83, "valence_top_at": "near k = (0.44, −0.43, 0.79)", "conduction_bottom_at": "near k = (0, 0, 1)", "valence_spin_splitting_meV": 15, "valence_spin_splitting_coefficient_α_eV_Å": 0.21, "conduction_spin_splitting_meV": 21, "conduction_spin_splitting_coefficient_α_eV_Å": 0.18}, "ground_state": {"method": "r²SCAN+rVV10", "program": "dft", "energy_above_hull_meV_per_atom": 48, "magnetic_order": "none"}, "notes_on_the_results": {"notes": ["Without the coupling, the conduction edge at the zone-boundary point k = (0, 0, 1.5) has three levels within 464 meV. With it, the second pair of levels there lies 552 meV higher than the first, and the third 807 meV higher. The closest fit to one threefold level has a split-off energy of 538 meV. That doesn't count as a value, since levels so far apart may be unrelated, and fit by chance.", "Without the coupling, the valence edge isn't a threefold level that lies clear of the other bands, so it gets no split-off energy.", "Spins at the valence edge: the band's two branches lie 15 meV apart. The edge lies 0.095 Å⁻¹ from the zone-boundary point k = (0, 0.5, 1), where time reversal makes them meet, and 3.9 meV higher than the band there. Near that point they part by 2αk, with a linear coefficient α of 0.21 eV Å along [1 −3 2], 0.07 roughly along [3 0 −1], and next to nothing at right angles to both. The edge's offset is partly in a direction with less splitting, and parts the levels only as 0.037 Å⁻¹ would at the largest α. The spins mix Rashba's pattern with a radial one. Their component along any one axis makes up at most 90% of their squared length, with each direction of k weighted by its splitting squared. The points that are equivalent to it, or nearly, have other axes, and over them all the share is 50%. Rashba's pattern makes up 39% of the spins' squared length, with the same weights.", "Spins at the conduction edge: the band's two branches lie 21 meV apart. The edge lies 0.168 Å⁻¹ from the zone-boundary point k = (0, 0, 1.5), where time reversal makes them meet, and 7.3 meV lower than the band there. Near that point they part by 2αk, with a linear coefficient α of 0.18 eV Å across [0 0 1] and 0.07 along it. The edge's offset is partly in a direction with less splitting, and parts the levels only as 0.063 Å⁻¹ would at the largest α. The spins mix Rashba's pattern with a radial one. Their component along any one axis makes up at most 49% of their squared length, with each direction of k weighted by its splitting squared. Rashba's pattern makes up 29% of the spins' squared length, with the same weights."]}, "run_times": {"this_property": ["r²SCAN single point, 2 runs (10 atoms): 9 s (50 k-points) and 28 s (162 k-points) on 4 vCPUs (Intel Xeon).", "r²SCAN single point with band energies, 3 runs (10 atoms, 50 k-points): from 18 s (bands at 14 k-points) to 32 s (bands at 41 k-points) on 4 vCPUs (Intel Xeon), summing to 73 s.", "r²SCAN+SOC single point with band energies (10 atoms, 50 k-points, with a search for the band edges over many further k-points): 40 s on 16 vCPUs (Intel Xeon).", "Together these used 18 vCPU-minutes."]}}